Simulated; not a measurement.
{"kind": "the pinning of a ferroelectric domain wall by a point defect", "material": "AlN", "phase": "wurtzite (P6₃mc), whose non-polar parent has flat hexagonal layers. That phase is assumed, and needn't be the stable one, nor switch in practice", "condition": "on its own relaxed lattice", "wall": "180° wall on (21-30), an IDB* with a kink every 2½ cells, whose step moves those kinks", "defect": "Zr in place of Al, with a charge of +1", "site": "at (0.333, 0.667, 0) of the non-polar parent's cell", "method": "Plane-wave PAW DFT at 0 K, with no applied field and no zero-point energy, in our DFT code, whose builds are named with the runs below. The main method is r²SCAN+rVV10, on whose forces the structures were relaxed. The periodic cell has 216 sites and two walls, and is 27 Å long. Its vectors are held at the clean cell's, midway through a step. The defect repeats every 8.2 Å along the wall, one to 82 Å², and every energy is for that area. A uniform background balances its charge, with no correction. Its images make a charged sheet, whose field can attract a wall that is more polarisable than a domain. One wall was put at 8 places, 1.0 Å apart. At each, the defect began on its own site, wherever the switching had carried that, and its diffusion wasn't searched. Deep in a domain the defect lies 8.5 Å or more from either wall. Each time DFT relaxed it, the learned potential PET-MAD then relaxed 11 shaken copies, and DFT tried the lowest other forms that it found, and those from the wall's other places, if any. A wall's stated distance leaves out any slide or lean of under a fifth of a step. At its lowest place, the host's moves and any empty site count from a clean cell whose wall lies only about there, which can shift them by 0.1 Å or more. A climbing elastic band joins each place to the next. It began on the clean wall's path, and on another too where PET-MAD found a lower one from other orders of the moving rows. The values in r²SCAN, PBEsol, LDA and HSE06 are single points on the main method's structures, stretched to each one's own lattice, which tend to agree better than separate relaxations would. Our DFT code's energies are on a shifted 2×2×1 k-mesh, at a cutoff of 540 eV (510 in HSE06). Its search for lower electronic states was on for each of those points, which were closed shells, without spin.", "numerical_checks": "For 55 cases in AlN, GaN and ZnO, a cell of 1.5 or 2 times the area, with longer columns, changed 54 bindings by 0.012 eV on average (7% of their mean size, and 0.15 eV at most, though some under 0.04 eV rose by half or more), and one by 0.22 eV, or 46% (GaN's N vacancy with a charge of +3, which took another form in the wider cell). But the barrier through the defect, less the clean wall's, fell in 46 of the 47 that have one, on average by about 100% of its mean size, and in nine enough to change its sign. For three defects in PbTiO₃, at 2.25 times the area, those two changes were 27% and 87%. For six at HfO₂'s Pbca wall, at twice the area, they were 7% and 104%, and for a charged vacancy the second changed sign. At another of HfO₂'s (010) walls three bindings fell by 8 to 38%, most for a charged vacancy that had held the wall partway through a step. So barriers, and such bindings, hold only for the cell that is named. Other walls of fluorites, and the niobates, hadn't been compared so. In 16 cases VASP's bindings on the same structures differed by 4% on average. Three times as many shaken copies changed none of 15 defects in AlN, HfO₂ and PbTiO₃ by over 1 meV, but shakes can miss a lower form altogether. Only fluorites can have had such starts, and the method says if they did. ", "series": ["The 180° wall on (21-30), an IDB* with a kink every 2½ cells, whose step moves those kinks, in AlN, on its own relaxed lattice, with a defect at (0.333, 0.667, 0) of the non-polar parent's cell, in a supercell of 216 sites, changing the defect", "The 180° wall on (21-30), an IDB* with a kink every 2½ cells, whose step moves those kinks, in AlN, with Zr in place of Al, with a charge of +1, at (0.333, 0.667, 0) of the non-polar parent's cell, changing the cell's width"], "lab_check": "No measured barrier or binding energy was found, nor any directly measured wall energy, so those are unchecked. The main method met five of six marks on walls' structure and gap, which were set beforehand. At GaN's (10-10) wall one domain's Ga layers lie 7.5 pm along c from the other's N layers, against a measured 8 ± 1 (7% less), and the wall expands by 4.7 pm, against 0 ± 4, which is the miss (1.7% of the planes' spacing; Labat et al., doi:10.1021/acsnano.5b03857). That plane is lower than (11-20), as is seen. The gap there is unchanged within 0.4%, where luminescence suggests a fall of 0.55% (arXiv:1607.04036). That met its mark only barely, so small changes of a gap shouldn't be trusted. In GaN with 31% Sc, the steps between facing columns are 2% larger for the metals, and 15% smaller for N, than those imaged in a film that its authors modelled at that share (arXiv:2312.08645).", "frame": "The wall lies in the xy plane, with the domain A above it and B below, and a step moves it upwards, so that B grows. From the non-polar parent, A's cations are shifted against its anions towards +x, and B's towards −x, and at a 90° wall both towards +z as well. A row is a line of atoms along x.", "meanings": "The binding energy is how far the lowest of the wall's places lies below the defect deep in the domain that it prefers. It's about zero or negative for a defect that repels the wall. The highest climb is the largest rise from any place to a later one as the wall passes, where steps beyond those calculated are taken to have the clean barrier.", "binding_energy_eV": {"r²SCAN+rVV10": 0.052, "r²SCAN": 0.043, "PBEsol": 0.075, "LDA": 0.079, "HSE06": 0.066}, "energy_deep_in_B_less_that_deep_in_A_eV": {"r²SCAN+rVV10": 0.0, "r²SCAN": 0.0, "PBEsol": 0.0, "LDA": 0.0, "HSE06": 0.0}, "clean_wall's_barrier_eV": {"r²SCAN+rVV10": 1.025, "r²SCAN": 1.027, "PBEsol": 0.94, "LDA": 0.976, "HSE06": 1.011}, "barrier_of_the_step_through_the_defect_upwards_and_downwards_eV": {"r²SCAN+rVV10": [0.704, 0.716], "r²SCAN": [0.712, 0.724], "PBEsol": [0.644, 0.654], "LDA": [0.665, 0.676], "HSE06": [0.694, 0.705]}, "highest_climb_to_pass_the_defect_upwards_and_downwards_eV": {"r²SCAN+rVV10": [1.116, 1.114], "r²SCAN": [1.109, 1.107], "PBEsol": [1.037, 1.049], "LDA": [1.082, 1.091], "HSE06": [1.106, 1.112]}, "agreement": "The methods agree on the sign of the defect's binding energy to the wall, and span 46% of the largest value. The methods agree on the sign of the barrier of the step through the defect, as the mean of its two directions, less the clean wall's, and span 8% of the largest value. The methods agree on the sign of the highest climb to pass the defect, in the harder direction, less the clean wall's barrier, and span 29% of the largest value.", "as_the_wall_passes": {"states": ["defect deep in A", "wall 3.4 Å below the defect", "top of band 1", "wall 2.4 Å below the defect", "top of band 2", "wall 1.4 Å below the defect", "top of band 3", "wall 0.3 Å below the defect", "top of band 4", "wall 0.7 Å above the defect", "top of band 5", "wall 1.7 Å above the defect", "top of band 6", "wall 2.7 Å above the defect", "top of band 7", "wall 3.7 Å above the defect", "defect deep in B"], "energies_eV": {"r²SCAN+rVV10": [0.0, -0.004, 1.062, 0.019, 1.026, -0.029, 1.007, -0.041, 0.664, -0.052, 0.978, -0.015, 1.064, 0.014, 1.022, -0.009, 0.0], "r²SCAN": [0.0, -0.004, 1.063, 0.018, 1.036, -0.022, 1.018, -0.032, 0.68, -0.044, 0.982, -0.014, 1.066, 0.013, 1.024, -0.009, 0.0], "PBEsol": [0.0, 0.0, 0.974, 0.01, 0.918, -0.044, 0.903, -0.064, 0.579, -0.075, 0.878, -0.028, 0.962, 0.004, 0.936, -0.006, 0.0], "LDA": [0.0, -0.001, 1.013, 0.012, 0.951, -0.049, 0.935, -0.068, 0.598, -0.079, 0.917, -0.025, 1.004, 0.007, 0.973, -0.006, 0.0], "HSE06": [0.0, -0.001, 1.046, 0.013, 1.0, -0.04, 0.982, -0.055, 0.639, -0.066, 0.951, -0.024, 1.04, 0.007, 1.005, -0.007, 0.0]}}, "in_r²SCAN+rVV10": {"clean_wall_energy_mJ_per_m2": 292, "single_domain": {"lattice_Å": {"a": 3.104, "c": 4.973}, "change_of_polarisation_as_the_wall_passes_by_Berry_phases_µC_per_cm2": 269.7}, "deep_in_A": {"Zr in place of Al": {"distances_to_the_nearest_counter_ions_Å": [2.03, 2.04, 2.04, 2.07, 2.91], "Bader_charge": 2.31}, "furthest_move_of_a_host_atom": "N, by 0.17 Å"}, "deep_in_B": {"Zr in place of Al": {"distances_to_the_nearest_counter_ions_Å": [2.04, 2.04, 2.04, 2.07, 2.91], "Bader_charge": 2.31}, "furthest_move_of_a_host_atom": "N, by 0.17 Å"}, "at_the_lowest_of_the_wall's_places": {"Zr in place of Al": {"distances_to_the_nearest_counter_ions_Å": [2.02, 2.04, 2.04, 2.11, 2.73], "Bader_charge": 2.32}, "furthest_move_of_a_host_atom": "N, by 0.20 Å"}}, "from_the_last_filled_level_to_the_first_empty_one_on_the_k-mesh_deep_in_A_deep_in_B_and_at_the_lowest_place_eV": {"about": "The charged sheet bends the bands across this cell, which can narrow these by 1 eV or more, and in a squat cell its images can widen them. So they're neither the crystal's gap nor a lone defect's level.", "r²SCAN+rVV10": [4.06, 4.06, 3.68], "HSE06": [4.93, 4.93, 4.54], "with_the_walls_and_no_defect": {"r²SCAN+rVV10": 5.59, "HSE06": 6.35}}, "structure_in_r²SCAN+rVV10": {"about": "The atoms within 3.9 Å of the defect at the lowest of the wall's places, in Å from it.", "atoms": ["Zr 0.000 0.000 0.000", "N 0.439 1.934 0.366", "N 0.451 -0.652 -1.876", "N -0.106 -1.308 1.558", "N -2.114 -0.018 0.006", "N 2.732 -0.007 -0.005", "Al -2.041 -1.250 1.471", "Al 2.346 -0.618 -1.774", "Al 2.373 1.815 0.351", "Al -0.210 2.992 -1.031", "Al -0.206 -2.393 -2.101", "Al -0.202 0.588 -3.135", "Al -2.706 1.740 0.327", "Al 0.490 -3.010 1.123", "Al -2.706 -0.609 -1.703", "Al 0.527 2.371 2.190", "Al 0.505 -0.623 3.194", "Al 2.956 -1.236 1.455", "N 0.379 -3.486 -0.704", "N 0.391 2.329 -2.699", "N -0.096 1.140 3.442", "N -2.093 2.913 -1.007", "N -2.095 0.565 -3.045", "N -2.094 -2.358 -2.037"]}, "run_times": ["r²SCAN+rVV10 relaxation of the unit cell in our DFT code, with starts or steps proposed by the learned potential PET-MAD, and its Berry phases (4 atoms): 26 s on 8 vCPUs (AMD EPYC).", "r²SCAN+rVV10 relaxations and elastic bands of a clean wall in our DFT code, with starts or steps proposed by the learned potential PET-MAD (108 atoms): 710 s on 8 vCPUs (AMD EPYC).", "r²SCAN+rVV10 single points in our DFT code, with a search for lower electronic states, 3 runs (108 to 216 atoms): 142 to 1,664 s each on 8 vCPUs (AMD EPYC).", "r²SCAN+rVV10 relaxations and elastic bands of the clean wall in the defect's cell, in our DFT code, with starts or steps proposed by the learned potential PET-MAD (216 atoms): 2,170 s on 16 vCPUs (AMD EPYC).", "r²SCAN+rVV10 relaxations of the defect with the wall at one place, in our DFT code, with starts or steps proposed by the learned potential PET-MAD, 10 runs (216 atoms): 128 to 191 s each on 8 vCPUs (AMD EPYC).", "r²SCAN+rVV10 relaxations in our DFT code, where the defect's forms at the wall's places differed, from each other's: 5 s on 8 vCPUs (AMD EPYC).", "r²SCAN+rVV10 elastic bands of one step of the wall, in our DFT code, with starts or steps proposed by the learned potential PET-MAD, 7 runs (216 atoms): 786 to 1,688 s each on 8 vCPUs (AMD EPYC).", "r²SCAN relaxation of the unit cell in our DFT code, with starts or steps proposed by the learned potential PET-MAD, and its Berry phases (4 atoms): 22 s on 8 vCPUs (AMD EPYC).", "r²SCAN single points in our DFT code, with a search for lower electronic states, 2 runs (216 atoms): 356 to 1,453 s each on 8 vCPUs (AMD EPYC).", "PBEsol relaxation of the unit cell in our DFT code, with starts or steps proposed by the learned potential PET-MAD, and its Berry phases (4 atoms): 20 s on 8 vCPUs (AMD EPYC).", "PBEsol single points in our DFT code, with a search for lower electronic states, 2 runs (216 atoms): 223 to 448 s each on 8 vCPUs (AMD EPYC).", "LDA relaxation of the unit cell in our DFT code, with starts or steps proposed by the learned potential PET-MAD, and its Berry phases (4 atoms): 17 s on 8 vCPUs (AMD EPYC).", "LDA single points in our DFT code, with a search for lower electronic states, 2 runs (216 atoms): 212 to 425 s each on 8 vCPUs (AMD EPYC).", "HSE06 relaxation of the unit cell in our DFT code, with starts or steps proposed by the learned potential PET-MAD (4 atoms): 19 s on 8 vCPUs (AMD EPYC).", "HSE06 single points in our DFT code, with a search for lower electronic states, 2 runs (216 atoms): 95 to 188 s each on one H200."]}